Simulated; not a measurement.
{"formula": "PtO2", "space_group": "R-3m", "property": "spin–orbit splittings at the band edges", "method": {"name": "r²SCAN with spin–orbit coupling", "program": "dft", "known_error": "In our tests on 11 semiconductors with no atom heavier than tellurium, r²SCAN's split-off energies were typically 5% under the measured ones (in Carrier and Wei, arXiv:cond-mat/0403409), while its gaps are usually too narrow, and its spin splittings have had only one test against measurement (Sakano et al., arXiv:1205.3005)."}, "notes": ["The bands, and so the gap, were made self-consistent with spin–orbit coupling, with no atom moved.", "The crystal has an inversion, which with time reversal keeps every level twofold, so no band's spins are split.", "Coordinates of k are in the reciprocal axes of the conventional cell.", "The remaining notes are on the crystal's structure and ground state.", "In our tests on compounds of Rh, Ir, Pd, Pt or Au with oxygen or a halogen, the gap in r²SCAN+rVV10 was typically 30 to 50% narrower than HSE06's, which may itself be too wide."], "values": {"r²SCAN_gap_without_the_coupling_eV": 1.7, "r²SCAN_gap_with_the_coupling_eV": 1.72, "valence_top_at": "near k = (0.1, 0, 0)", "conduction_bottom_at": "near k = (0.33, 0.01, 0.03)", "valence_spin_splitting_meV": 0, "valence_spin_splitting_coefficient_α_eV_Å": 0, "conduction_spin_splitting_meV": 0, "conduction_spin_splitting_coefficient_α_eV_Å": 0}, "measured": ["Measured on PtO2 (P-3m1): band gap 1.3 eV (film, optical).", "Measured on PtO2 (P-3m1): band gap 1.8 eV (nanostructure, quoted from Jin et al.)."], "structure": {"cell": {"a": 3.118, "c": 24.758}, "sites": [["Pt", "3a", 0, 0, 0], ["Pt", "3b", 0, 0, 0.5], ["O", "6c", 0, 0, 0.1291], ["O", "6c", 0, 0, 0.2955]], "relaxed_in": "r²SCAN+rVV10", "starting_structure": "a calculated one from the Alexandria database"}, "ground_state": {"method": "r²SCAN+rVV10", "program": "dft", "energy_above_hull_meV_per_atom": 74, "magnetic_order": "none"}, "notes_on_the_results": {"notes": ["Without the coupling, neither edge is a threefold level that lies clear of the other bands, so no split-off energy is given.", "The remaining notes are on the crystal's structure and ground state.", "The crystal lies 74 meV per atom above another structure of this formula, a measured one (COD 1530633) in space group Pnnm."]}, "run_times": {"this_property": ["r²SCAN single point, 2 runs (6 atoms): 5 s (169 k-points) and 6 s (675 k-points) on 4 vCPUs (AMD EPYC).", "r²SCAN single point with band energies, 3 runs (6 atoms, 169 k-points): from 5 s (bands at 90 k-points) to 7 s (bands at 33 k-points) on 4 vCPUs (AMD EPYC), summing to 18 s.", "r²SCAN+SOC single point with band energies (6 atoms, 169 k-points, with a search for the band edges over many further k-points): 5 s on 16 vCPUs (AMD EPYC).", "Together these used 3.3 vCPU-minutes."]}}